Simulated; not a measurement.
{"formula": "MnInZrS3", "space_group": "Cmcm", "property": "relaxed structure and formation energy", "method": {"name": "r²SCAN", "program": "dft", "known_error": "On magnetic metals in our tests, it missed measured formation enthalpies by 0.08 eV per atom and volumes by 2% on average. Its competing phases and elements may have used any of our builds. Put on one zero, their energies agreed within 0.13 meV per atom in nine of ten, but about one magnetic run in fifty ended in another state."}, "notes": ["A learned potential took the relaxation's first steps, and DFT finished it. No distortion of lower symmetry was looked for, except any that an order of spins or orbitals brings, so the crystal may be unstable against one.", "The hull is built from a list of measured and predicted phases of these elements, in the same method. Most of those were relaxed by a learned potential and then loosely by DFT, which in a few left the potential's cell as it was.", "In our tests the cohesive energies of 22 transition metals missed by 0.4 eV per atom on average, and a compound carries its elements' errors in proportion.", "The states at the Fermi level are averaged over about 0.1 eV.", "A label such as S1 counts that element's sites, in the structure's order.", "Our list of phases has no other structure of this formula, so none was compared.", "Without a U, r²SCAN can turn an insulating sulfide or selenide with moments into a metal, as r²SCAN did GaV₄S₈ in our tests, though most such metals had no gap in HSE06 either.", "r²SCAN can give a metal moments that are too large, or that the real one lacks, and can choose the wrong order."], "values": {"formation_energy_eV_per_atom": -1.183, "energy_above_hull_meV_per_atom": 88, "cohesive_energy_eV_per_atom": 4.55, "band_gap_eV": 0.0, "states_at_fermi_level_per_eV_per_atom": 0.27, "unenhanced_sommerfeld_coefficient_mJ_per_K2_per_mol_of_atoms": 0.63, "density_g_per_cm3": 4.58, "volume_Å3_per_atom": 21.59, "magnetic_order": "antiferromagnetic", "kind_of_order_is_decided_in_this_method": true, "net_moment_μB_per_formula_unit": 0.0, "dimensions_of_bonding": 3, "is_polar": false, "nearest_neighbours_Å": {"Mn–S": 2.34, "Zr–S": 2.61, "In–S": 3.09}, "neighbours": {"Mn": "4 S (2 at 2.34 and 2 at 2.43 Å), 4 Zr at 3.24 Å and 2 In at 3.44 Å [MnS₄ tetrahedron, angles 101 to 133°]", "In": "8 S (2 at 3.09, 2 at 3.19 and 4 at 3.45 Å) and 2 Mn at 3.44 Å", "Zr": "6 S at 2.61 Å, 4 Mn at 3.24 Å and 2 Zr at 3.74 Å [ZrS₆ octahedron]", "S1": "2 Mn at 2.43 Å, 2 Zr at 2.61 Å and 2 In at 3.09 Å", "S2": "1 Mn at 2.34 Å, 2 Zr at 2.61 Å and 3 In (1 at 3.19 and 2 at 3.45 Å)"}, "shortest_distances_of_other_pairs_Å": {"Mn–Mn": 3.74, "In–In": 3.74}, "lowest_mixture_of_other_formulas": [{"formula": "Zr5S8", "space_group": "R-3m", "share_of_atoms": 0.433, "formation_energy_eV_per_atom": -1.854, "structure_is_by_analogy": true}, {"formula": "MnS", "space_group": "F-43m", "share_of_atoms": 0.333, "formation_energy_eV_per_atom": -1.12, "structure_is_from": "the Materials Project"}, {"formula": "InS", "space_group": "P6_3/mmc", "share_of_atoms": 0.133, "formation_energy_eV_per_atom": -0.707, "structure_is_by_analogy": true}, {"formula": "In", "share_of_atoms": 0.1}], "energy_above_that_mixture_meV_per_atom": 88}, "structure": {"cell": {"a": 3.743, "b": 13.79, "c": 10.04}, "sites": [["Mn", "4c", 0, 0.4384, 0.25], ["In", "4c", 0, 0.7294, 0.25], ["Zr", "4a", 0, 0, 0], ["S", "4c", 0, 0.0507, 0.25], ["S", "8f", 0, 0.3708, 0.0361]], "relaxed_in": "r²SCAN", "before_relaxation": {"source": "a calculated one from the Alexandria database", "space_group": "Cmcm", "cell": {"a": 3.745, "b": 14.062, "c": 9.935}, "sites": [["Mn", "4c", 0, 0.4529, 0.25], ["In", "4c", 0, 0.7417, 0.25], ["Zr", "4a", 0, 0, 0], ["S", "4c", 0, 0.0588, 0.25], ["S", "8f", 0, 0.3732, 0.0444]]}}, "notes_on_the_results": {"notes": ["Through its 4 S, Mn shares edges with 3 In and 4 Zr, and corners with 2 Mn (Mn–S–Mn 101°) and 4 In. Through its 8 S, In shares faces with 2 In, edges with 3 Mn, 4 In and 6 Zr, and corners with 4 Mn and 4 Zr. Through its 6 S, Zr shares edges with 4 Mn, 6 In and 2 Zr, and corners with 4 In and 2 Zr (Zr–S–Zr 149°).", "The formation energy is relative to antiferromagnetic δ-Mn (lower in r²SCAN than its usual form), tetragonal In, ω-Zr (lower in r²SCAN than its usual form) and orthorhombic S₈.", "The MnS in the mixture lies 45 meV per atom below its usual form, which is in space group Fm-3m (COD 9008675).", "The InS in the mixture lies 5 meV per atom below a measured form, which is in space group Pnnm (COD 1540925).", "Its electrons could fill whole bands, but these overlap the next by at least 0.72 eV."]}, "run_times": {"relaxation_and_ground_state": ["The learned potential PET-OMat, first guess at the structure, which DFT may not use (12 atoms): 17 s on 4 vCPUs (Intel Xeon).", "r²SCAN single point (12 atoms, 48 k-points, spin-polarised): 15 s on 4 vCPUs (AMD EPYC).", "r²SCAN single point, 10 runs (spin-polarised, light settings): from 10 s (12 atoms, 192 k-points) to 26 s (24 atoms, 96 k-points) on 16 vCPUs (AMD EPYC), summing to 3.1 min.", "r²SCAN relaxation, 4 runs (spin-polarised): from 21 s (12 atoms, 432 k-points, 3 steps) to 49 s (24 atoms, 84 k-points, 8 steps) on 16 vCPUs (AMD EPYC), summing to 2.4 min.", "r²SCAN single point with band energies, 3 runs (24 atoms, 216 k-points, spin-polarised): from 27 s (bands at 21 k-points) to 70 s (bands at 120 k-points) on 16 vCPUs (AMD EPYC), summing to 2.2 min.", "Together these used 2.1 vCPU-hours."]}}